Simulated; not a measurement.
{"formula": "GdAg2CrO4", "space_group": "P-3m1", "property": "effective masses", "method": {"name": "r²SCAN+U without spin–orbit coupling or phonons, as the bare bands' conductivity masses, averaged over each edge's carriers at 300 K", "program": "The DFT code and BoltzTraP2 26.3.1", "known_error": "We have no test on magnets, whose masses depend strongly on the functional and the U."}, "notes": ["A carrier's mass is the harmonic mean over directions.", "The distance to the next band is the least at one k-point, among the states within 0.1 eV of the edge.", "A density-of-states mass is that of one band with both spins which would hold as many carriers.", "Spin–orbit coupling on its heavy atoms can change the masses markedly.", "The moments are held in their order, which a real crystal may have lost at 300 K. Another order, even of nearly the same energy, can halve or double a heavy mass.", "These masses can depend strongly on the U, and with the same U two codes differed by a quarter in one of our tests. Real carriers in such a crystal may hop as small polarons, which are left out.", "Coordinates of k are in the reciprocal axes of the conventional cell.", "The remaining notes are on the crystal's structure and ground state.", "In our tests on oxides, the gap in r²SCAN with a U missed measured ones by 0.5 eV on average, and was about as often too wide as too narrow.", "r²SCAN+U can choose the wrong magnetic order, or give one to a crystal that really has none."], "caution": "The crystal's structure or ground state is in some doubt; see the notes after the results.", "structure": {"cell": {"a": 3.292, "c": 12.442}, "sites": [["Ag", "2d", "1/3", "2/3", 0.2628], ["Gd", "1a", 0, 0, 0], ["Cr", "1b", 0, 0, 0.5], ["O", "2d", "1/3", "2/3", 0.0966], ["O", "2d", "1/3", "2/3", 0.4295]], "relaxed_in": "r²SCAN+U (U = 1 eV on Cr)", "starting_structure": "a calculated one from the Open Quantum Materials Database"}, "values": {"electron_mass_mₑ": 1.0, "electron_masses_by_direction_mₑ": {"in the ab plane": 0.85, "along c": 1.9}, "electron_density_of_states_mass_mₑ": 2.2, "effective_density_of_conduction_states_at_300_K_per_cm3": 8e+19, "conduction_bottom_at": "near k = (0, 0.35, 0.13)", "distance_to_the_next_conduction_band_of_its_spin_eV": 0.99, "distance_to_the_conduction_bottom_of_the_other_spin_eV": 0.41, "hole_mass_mₑ": 1.4, "hole_masses_by_direction_mₑ": {"in the ab plane": 1.3, "along c": 1.8}, "hole_density_of_states_mass_mₑ": 3.1, "effective_density_of_valence_states_at_300_K_per_cm3": 1.4e+20, "valence_top_at": "L", "distance_to_the_next_valence_band_of_its_spin_eV": 0.15, "distance_to_the_valence_top_of_the_other_spin_eV": 0.24}, "ground_state": {"method": "r²SCAN+U", "program": "dft", "energy_above_hull_meV_per_atom": 177, "magnetic_order": "ferromagnetic", "kind_of_order_is_decided_in_this_method": false}, "notes_on_the_results": {"notes": ["The remaining notes are on the crystal's structure and ground state.", "The magnetic order is undecided, since the lowest states are too close to rank with confidence.", "The gap depends on the order: in r²SCAN+U and on the same k-points, another state, with opposed spins and no net moment, has a gap that is 0.09 eV wider."]}, "run_times": {"this_property": ["r²SCAN+U single point with band energies, 5 runs (8 atoms, 576 k-points, spin-polarised): from 17 s (bands at 272 k-points) to 41 s (bands at 320 k-points) on 16 vCPUs (Intel Xeon), summing to 1.9 min.", "BoltzTraP2, band interpolation and Boltzmann transport (8 atoms, 6 bands, 566 irreducible k-points): 16 s on 4 vCPUs (AMD EPYC).", "Together these used 31 vCPU-minutes."]}}